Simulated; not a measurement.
{"formula": "La3Ag3Bi4", "space_group": "I-43d", "property": "refractive index and optical absorption", "method": {"name": "r²SCAN with spin–orbit coupling, by independent particles, with the shift that would give HSE06's gap without the coupling, and without excitons, local fields or phonons", "program": "dft", "known_error": "In our tests it missed 15 measured gaps of compounds of Tl, Pb or Bi by 0.4 eV on average, mostly too low, and eight refractive indices were 4% too high."}, "notes": ["Each transition is smeared by 0.1 eV, which limits how well an onset is placed.", "r²SCAN misplaces the f levels of La, so the transitions from or to them are unreliable.", "The remaining notes are on the crystal's structure and ground state.", "The ground state's band edges weren't searched for again with spin–orbit coupling, so its gap with that may be too wide. The ground state's two gaps alone don't show whether spin–orbit coupling has inverted the bands.", "With spin–orbit coupling a gap in r²SCAN+rVV10 is usually too narrow, unless the bands are inverted, so it needn't be nearer the real one than the gap without."], "caution": "Some of these results are doubtful; see the notes after them.", "structure": {"cell": {"a": 10.351}, "sites": [["La", "12a", 0.375, 0, 0.25], ["Ag", "12b", 0.875, 0, 0.25], ["Bi", "16c", 0.085, 0.085, 0.085]], "relaxed_in": "r²SCAN+rVV10", "starting_structure": "a calculated one from the Alexandria database"}, "values": {"refractive_index_at_long_wavelengths": 4.93, "electronic_permittivity": 24.3, "refractive_index_at_589_nm": 4.47, "abbe_number": null, "onset_of_direct_absorption_at_1_per_μm_eV": 0.77, "onset_above_band_gap_eV": 0.26, "onset_of_direct_absorption_at_10_per_μm_eV": 1.08, "direct_absorption_at_589_nm_per_μm": 57, "efficiency_of_an_ideal_solar_cell_0.5_μm_thick_by_direct_absorption_percent": 13.1}, "ground_state": {"method": "r²SCAN+rVV10", "program": "dft", "energy_above_hull_meV_per_atom": 38, "magnetic_order": "none"}, "notes_on_the_results": {"notes": ["Every transition is moved up by 0.15 eV, which without the coupling would make the least direct gap 0.92 eV, as in HSE06. The coupling narrows r²SCAN's least direct gap by 0.24 eV, to 0.53 eV, which the shift makes 0.68 eV. It narrows r²SCAN's band gap by 0.25 eV, and the same change turns the 0.76 eV in HSE06 into 0.51 eV.", "Up to 8 eV, the mean ε₂, smoothed by 0.1 eV, has a peak of 29 at 1.5 eV.", "Light of 589 nm lies above the direct gap, so the index there is the real part of a complex one, which we haven't tested and which can change fast with the wavelength. The index doesn't rise from 656 nm to 486, where it is 4.42 and 3.82, so it has no Abbe number.", "Sunlight (AM1.5G) offers 66.5 mA/cm² above the band gap of 0.51 eV, of which a film 500 nm thick on a mirror, with no reflection at its front, absorbs 57.5 by direct transitions. With only the radiative loss of a perfect absorber with that gap, a film's efficiency would be 13.1%.", "Without the coupling, by the same functional and shift, absorption would reach 1 per μm at 1.01 eV, which is 0.25 eV above its band gap of 0.76 eV; at 589 nm the absorption would be 57 per μm and the index 4.59; a film's efficiency would be 21.2%.", "The remaining notes are on the crystal's structure and ground state.", "At its size, the gap in r²SCAN+rVV10 is typically 20 to 40% too narrow, by our tests, and can be under half the real one."]}, "run_times": {"this_property": ["r²SCAN single point, 2 runs (20 atoms): 13 s (3×3×3 k-mesh) and 27 s (5×5×5 k-mesh) on 4 vCPUs (AMD EPYC).", "r²SCAN single point with band energies, 2 runs (20 atoms, 4×4×4 k-mesh, bands at 20 k-points): 18 to 19 s each on 16 vCPUs (AMD EPYC).", "r²SCAN single point with band energies (20 atoms, 4×4×4 k-mesh, bands at 9 k-points): 30 s on 4 vCPUs (AMD EPYC).", "HSE06 single point with band energies (20 atoms, 3×3×3 k-mesh, bands at 3 k-points): 77 s on 16 vCPUs (AMD EPYC).", "r²SCAN+SOC single point with band energies (20 atoms, 3×3×3 k-mesh, with a search for the band edges over many further k-points): 30 s on 16 vCPUs (AMD EPYC).", "r²SCAN+SOC ground state and band symmetries (20 atoms, 4×4×4 k-mesh): 4.1 min on 16 vCPUs (AMD EPYC).", "r²SCAN+SOC single point with independent-particle optics (20 atoms, 4×4×4 k-mesh, 16×16×16 k-mesh for the optics, 642 bands): 27 min on 16 vCPUs (AMD EPYC).", "r²SCAN single point with independent-particle optics (20 atoms, 4×4×4 k-mesh, 16×16×16 k-mesh for the optics, 321 bands): 3.5 min on 16 vCPUs (AMD EPYC).", "r²SCAN single point with independent-particle optics (20 atoms, 4×4×4 k-mesh, 321 bands, k·p interpolation between the k-points): 2.5 min on 4 vCPUs (AMD EPYC).", "Together these used 10 vCPU-hours."]}}